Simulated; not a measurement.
{"formula": "Ca2CuZn2P3", "space_group": "P6_3/mmc", "property": "pair of antisites", "of": {"defect": "Cu and Zn on each other's sites", "charge": 0}, "method": {"name": "r²SCAN supercell, relaxed in a fixed cell", "program": "dft", "known_error": "It wasn't checked against measurement; in our tests larger cells changed it by up to 0.52 eV, and may change it by more where the two atoms aren't neighbours or leave their sites."}, "notes": ["Two nearby atoms of unlike elements, from among Ca, Cu and Zn, were exchanged in a supercell of 112 atoms that repeats every 10.6 Å, and all atoms were relaxed in the fixed cell.", "Only the neutral defect was calculated, though in a crystal with a gap a charged one may cost less."], "caution": "The crystal's structure or ground state is in some doubt; see the notes after the results.", "structure": {"cell": {"a": 4.015, "c": 21.465}, "sites": [["Ca", "4e", 0, 0, 0.1586], ["Cu", "2c", "1/3", "2/3", 0.25], ["Zn", "4f", "1/3", "2/3", 0.5424], ["P", "2d", "1/3", "2/3", 0.75], ["P", "4f", "1/3", "2/3", 0.0749]], "relaxed_in": "r²SCAN", "starting_structure": "a measured one from the Crystallography Open Database"}, "values": {"energy_to_exchange_two_nearby_atoms_eV": 0.47}, "ground_state": {"method": "r²SCAN", "program": "dft", "energy_above_hull_meV_per_atom": 0, "magnetic_order": "none"}, "notes_on_the_results": {"notes": ["The cheapest pair that stays exchanged is Cu–Zn (5.02 Å), whose exchange takes 0.47 eV.", "The mean distance to the atoms that were nearest to each site goes from 2.32 to 2.34 Å with Zn on Cu's site (3 P) and from 2.45 to 2.44 Å with Cu on Zn's site (4 P, which end at 2.40 to 2.57 Å).", "The crystal's gap in r²SCAN is 0.43 eV, and the swap leaves no level deep in it, and no free electrons or holes.", "A learned potential (PET-OMat) gave DFT its first guesses, and found no other low minimum by pushing the atoms around this pair, leaving aside any in which it goes back. Also relaxed: Ca–Cu (5.03 Å), 4.58 eV higher. Ca–Cu (3.04 Å) doesn't count, since on relaxing one of the two atoms goes back to its own site. A further pair was relaxed only with that potential, which puts Ca–Zn (3.40 Å) higher, though it can misrank them.", "The remaining notes are on the crystal's structure and ground state.", "In r²SCAN, a gap as narrow as this crystal's is often half the real one, or less."]}, "run_times": {"this_property": ["The learned potential PET-OMat, relaxations of a supercell with an antisite pair, 2 runs (112 atoms): 59 s (3 defect positions) and 89 s (1 defect position) on 16 vCPUs (AMD EPYC).", "r²SCAN relaxation in a fixed cell, 6 runs (112 atoms, 9 k-points): from 93 s (4 steps) to 5.9 min (16 steps) on 16 vCPUs (AMD EPYC), summing to 16 min.", "r²SCAN single point, 11 runs: from 21 s (16 atoms, 168 k-points) to 3.4 min (112 atoms, 24 k-points) on 16 vCPUs (AMD EPYC), summing to 29 min.", "r²SCAN single point (16 atoms, 63 k-points): 20 s on 4 vCPUs (AMD EPYC).", "Together these used 13 vCPU-hours.", "Its runs, timed or not, include those on the perfect crystal."]}}